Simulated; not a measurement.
{"series": "surface segregation, as the crystal changes (dopant: C; its sublattice: anion sites; face: (001)-c(4×4)β; cover: none)", "what_changes": "the crystal", "about": "These values are gathered from the members' own records, and the series may have further members that aren't given here. A pair of members is compared in the methods that have both. The methods disagree on it if two put it in opposite orders, each by more than any stated margin, and it's otherwise too close to tell if one is within that margin. Signs are counted likewise. A percentage is null where the mean size is within the margin. Agreement between methods doesn't show that they're right.", "quantities": [{"quantity": "the segregation energy from a deep layer to the lowest site in the outermost layer of the atoms that it replaces, with any cover left in place, in eV", "methods_and_checks": ["Plane-wave PAW DFT on slabs in the DFT code, with no zero-point terms. The structures were relaxed with r²SCAN+rVV10, and any other method is a single point on those. This sort of step missed our check against measurements. Against 6 measured segregation enthalpies on Si(001) and Ge(001), r²SCAN+rVV10 was off by 0.29 eV on average (53% of their mean size), and too low in 4. On the same structures the error was 0.30 eV (53%) in HSE06-D3(BJ), 0.26 eV (47%) in rev-vdW-DF2, 0.28 eV (51%) in RPBE. Of 9 differences over 0.3 eV between those cases, r²SCAN+rVV10 had the right sign in 8, and was off by 0.39 eV (72%) on average. The references are all one laboratory's, from growth that may not have reached equilibrium, and no compound was checked. RPBE has no dispersion term, so can put a state that dispersion binds, as it does a large adsorbed molecule, far too high. The methods' agreement is therefore also counted without it. "], "members": [{"member": "AlAs", "note": "Its own record lists a doubt. The program warned of one of its states in HSE06-D3(BJ).", "r²SCAN+rVV10": 0.69, "HSE06-D3(BJ)": 0.42, "rev-vdW-DF2": 0.91, "RPBE": 0.78}, {"member": "GaAs", "note": "Its own record lists a doubt. The program warned of one of its states in HSE06-D3(BJ).", "r²SCAN+rVV10": 0.19, "HSE06-D3(BJ)": -0.11, "rev-vdW-DF2": 0.44, "RPBE": 0.36}], "agreement": {"margin": 0.03, "all methods but RPBE": {"on_each_member's_sign": {"agree": 1, "disagree": 1}, "on_each_pair's_order": {"agree": 1, "disagree": 0}}, "all methods": {"on_each_member's_sign": {"agree": 1, "disagree": 1}, "on_each_pair's_order": {"agree": 1, "disagree": 0}}, "HSE06-D3(BJ) against r²SCAN+rVV10": {"on_each_member's_sign": {"agree": 1, "disagree": 1}, "on_each_pair's_order": {"agree": 1, "disagree": 0}, "mean_difference": -0.285, "mean_absolute_difference_as_percent_of_the_mean_size": 64.8, "mean_absolute_difference_in_changes_between_members_as_percent_of_their_mean_size": 6.0}, "rev-vdW-DF2 against r²SCAN+rVV10": {"on_each_member's_sign": {"agree": 2, "disagree": 0}, "on_each_pair's_order": {"agree": 1, "disagree": 0}, "mean_difference": 0.235, "mean_absolute_difference_as_percent_of_the_mean_size": 53.4, "mean_absolute_difference_in_changes_between_members_as_percent_of_their_mean_size": 6.0}, "RPBE against r²SCAN+rVV10": {"on_each_member's_sign": {"agree": 2, "disagree": 0}, "on_each_pair's_order": {"agree": 1, "disagree": 0}, "mean_difference": 0.13, "mean_absolute_difference_as_percent_of_the_mean_size": 29.5, "mean_absolute_difference_in_changes_between_members_as_percent_of_their_mean_size": 16.0}}}, {"quantity": "the segregation energy from a deep layer to the lowest site in the second outermost layer of the atoms that it replaces, with any cover left in place, in eV", "methods_and_checks": ["Plane-wave PAW DFT on slabs in the DFT code, with no zero-point terms. The structures were relaxed with r²SCAN+rVV10, and any other method is a single point on those. This sort of step missed our check against measurements. Against 6 measured segregation enthalpies on Si(001) and Ge(001), r²SCAN+rVV10 was off by 0.29 eV on average (53% of their mean size), and too low in 4. On the same structures the error was 0.30 eV (53%) in HSE06-D3(BJ), 0.26 eV (47%) in rev-vdW-DF2, 0.28 eV (51%) in RPBE. Of 9 differences over 0.3 eV between those cases, r²SCAN+rVV10 had the right sign in 8, and was off by 0.39 eV (72%) on average. The references are all one laboratory's, from growth that may not have reached equilibrium, and no compound was checked. RPBE has no dispersion term, so can put a state that dispersion binds, as it does a large adsorbed molecule, far too high. The methods' agreement is therefore also counted without it. "], "members": [{"member": "AlAs", "note": "Its own record lists a doubt. The program warned of one of its states in HSE06-D3(BJ).", "r²SCAN+rVV10": -0.01, "HSE06-D3(BJ)": -0.24, "rev-vdW-DF2": 0.17, "RPBE": 0.08}, {"member": "GaAs", "note": "Its own record lists a doubt. The program warned of one of its states in HSE06-D3(BJ).", "r²SCAN+rVV10": -0.11, "HSE06-D3(BJ)": -0.36, "rev-vdW-DF2": 0.12, "RPBE": 0.06}], "agreement": {"margin": 0.03, "all methods but RPBE": {"on_each_member's_sign": {"agree": 0, "disagree": 2}, "on_each_pair's_order": {"agree": 1, "disagree": 0}}, "all methods": {"on_each_member's_sign": {"agree": 0, "disagree": 2}, "on_each_pair's_order": {"agree": 0, "disagree": 0, "too_close_to_tell": 1}}, "HSE06-D3(BJ) against r²SCAN+rVV10": {"on_each_member's_sign": {"agree": 1, "disagree": 0, "too_close_to_tell": 1}, "on_each_pair's_order": {"agree": 1, "disagree": 0}, "mean_difference": -0.24, "mean_absolute_difference_as_percent_of_the_mean_size": 400.0, "mean_absolute_difference_in_changes_between_members_as_percent_of_their_mean_size": 20.0}, "rev-vdW-DF2 against r²SCAN+rVV10": {"on_each_member's_sign": {"agree": 0, "disagree": 1, "too_close_to_tell": 1}, "on_each_pair's_order": {"agree": 1, "disagree": 0}, "mean_difference": 0.205, "mean_absolute_difference_as_percent_of_the_mean_size": 341.7, "mean_absolute_difference_in_changes_between_members_as_percent_of_their_mean_size": 50.0}, "RPBE against r²SCAN+rVV10": {"on_each_member's_sign": {"agree": 0, "disagree": 1, "too_close_to_tell": 1}, "on_each_pair's_order": {"agree": 0, "disagree": 0, "too_close_to_tell": 1}, "mean_difference": 0.13, "mean_absolute_difference_as_percent_of_the_mean_size": 216.7, "mean_absolute_difference_in_changes_between_members_as_percent_of_their_mean_size": 80.0}}}]}